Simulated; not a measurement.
{"formula": "Ca3Rh4Sn2", "space_group": "C2/m", "property": "orbital make-up of the electronic states", "method": {"name": "r²SCAN, with Löwdin's projections of the states", "program": "our DFT code", "known_error": "In our tests on 61 crystals, our DFT code and VASP agreed within 0.05 eV on a centre and 1 point on a share nine times in ten, but another choice of orbitals often changes a share by 10 to 60% of itself, and typically moves a centre by 0.1 eV, or by 0.3 for an early metal's d and 0.7 for a metal's p."}, "notes": ["Our DFT code projects the states on free atoms' orbitals, made orthogonal by Löwdin's method, and our own script averages over energy, so counts and shares are approximate.", "A shell's centre is the mean energy of the middle 80% of its filled states, over all its element's atoms, and its marks are the means around their 10% and 90% points. Its count includes its share of the bonds, so a formally empty shell has one too.", "Energies are from the Fermi level, and states are counted down to −12 eV, or −17 for Sn 5s and Sn 5p. A shell may have gaps between its marks, so its centre is a mean and needn't be a level. Weight in a distant band can pull a mark far out, and the centre too.", "Densities of states are of both spins, and are converged to about 5%, except beside narrow peaks and in dips. Those at the Fermi level are averaged over about 0.1 eV, so beside a steep edge they take in its tail.", "The rest of the states lies in shells that aren't named, such as most elements' outer s, or in no orbital, as between the atoms. Most metals' empty p shells aren't projected on, so their neighbours' counts and shares take in part of that weight.", "The empty d shell of Ca is projected on for the shares, and not for the counts.", "The d shell of Ca is wide enough to take in part of the neighbours' states, so its weight at the Fermi level can be too high.", "These states are calculated without spin–orbit coupling, which would split Sn 5p."], "values": {"filled_shells": {"Rh 4d": {"electrons_per_atom": 8.7, "centre_eV": -2.06, "lower_mark_eV": -3.7, "upper_mark_eV": -0.7}, "Sn 5s": {"electrons_per_atom": 1.5, "centre_eV": -7.98, "lower_mark_eV": -8.8, "upper_mark_eV": -3.7}, "Sn 5p": {"electrons_per_atom": 3.0, "centre_eV": -3.11, "lower_mark_eV": -4.5, "upper_mark_eV": -0.7}}, "states_at_the_fermi_level_per_eV_per_atom": 0.61, "mean_states_per_eV_per_atom_in_ranges_from_the_fermi_level": {"−1.5 to 0 eV": 1.06, "−0.3 to 0 eV": 0.59, "0 to 0.3 eV": 0.55, "0 to 1.5 eV": 0.51}, "shares_at_the_fermi_level_percent": {"Rh 4d": 53, "Sn 5p": 21, "Ca 3d": 12, "Sn 5s": 2, "the rest": 12}, "states_at_the_fermi_level_per_eV_per_atom_of_its_element": {"Ca 3d": 0.21, "Rh 4d": 0.73, "Sn 5s": 0.053, "Sn 5p": 0.59}}, "structure": {"cell": {"a": 10.529, "b": 4.345, "c": 8.705, "beta": 98.22}, "sites": [["Ca", "2a", 0, 0, 0], ["Ca", "4i", 0.3707, 0, 0.6196], ["Rh", "4i", 0.0795, 0, 0.6283], ["Rh", "4i", 0.2676, 0, 0.915], ["Sn", "4i", 0.3264, 0, 0.2262]], "relaxed_in": "r²SCAN", "starting_structure": "a calculated one from the Alexandria database"}, "ground_state": {"method": "r²SCAN", "program": "our DFT code", "energy_above_hull_meV_per_atom": 86, "magnetic_order": "none"}, "notes_on_the_results": {"notes": ["Within 1.5 eV of the Fermi level the density of states, per eV and atom and averaged over about 0.1 eV, is highest (1.60) at −1.25 eV. It stays above half of that from −2.83 to −0.48 eV, which reaches beyond those 1.5 eV. Within 1.5 eV of the Fermi level it is lowest (0.41) at +0.60 eV."]}, "run_times": {"this_property": ["Our DFT code, r²SCAN single point with density of states, 2 runs (9 atoms, 324 k-points, 2,048-point k-mesh for the density of states): 38 to 44 s each on 16 vCPUs (AMD EPYC).", "Of these, the runs added for the analysis of the shells (methods run: r²SCAN) used 10 vCPU-minutes.", "Of these, the runs added for the analysis of the Fermi level (methods run: r²SCAN) used 12 vCPU-minutes.", "A calculation may also rest on runs that weren't added for it."]}}